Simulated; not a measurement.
{"formula": "MgSnN2", "space_group": "I-42d", "property": "point defect", "of": {"defect": "interstitial H"}, "method": {"name": "r²SCAN supercell at one k-point, searched from several starting structures in PBEsol, corrected for its size, and set against HSE06's band edges", "program": "VASP 6.6.1, with our DFT code for the band edges and the permittivity, and pydefect 0.10.1 for the correction", "known_error": "Hydrogen's levels were 0.07 eV from measured ones on average in eight semiconductors; formation energies were 0.5 eV off for Schottky and Frenkel pairs, nearly all in halides, and a like calculation of neutral oxygen vacancies was 0.8 eV off."}, "notes": ["Charges from +1 to −1 were calculated, in a supercell of 64 atoms whose images lie 9.7 Å apart. There, at one mean-value k-point, away from Γ, VASP relaxed eleven defect structures with PBEsol, and then, with r²SCAN, the best at each charge that the defect held. A relaxation stops, often at its first step in the second functional, once it is predicted to gain under 4 meV more in the first or 8 meV in the second, and that gain is counted. One that runs out of steps may have up to 50 meV left. The size correction (after Kumagai and Oba) uses a static permittivity of 9.3 to 10.2 by axis.", "Only its likeliest places were calculated, so a lower one may have been missed. Only the nearest neighbours are listed, so longer bonds may be left out.", "The remaining notes are on the crystal's structure and ground state.", "The gap in r²SCAN is typically 20 to 30% too narrow, by our tests."], "caution": "Some of these results are doubtful; see the notes after them.", "values": {"host_band_gap_eV": 2.18, "stable_charges": [1, 0], "transition_levels": [{"charges": "+1/0", "above_valence_band_eV": 2.15, "below_conduction_band_eV": 0.03, "kind": "shallow donor"}], "formation_energy_with_fermi_level_at_valence_band_top_eV": {"+1": -0.74, "0": 1.41}, "formation_energy_with_fermi_level_in_mid_gap_eV": 0.35, "growth_for_these_energies": {"favours_the_defect": "most", "chemical_potentials_from_elements_at_0_K_eV": {"H": -0.71}, "in_equilibrium_with": ["H₂ gas at 1000 K and 1 bar"]}}, "structure": {"cell": {"a": 4.83, "c": 9.564}, "sites": [["Mg", "4a", 0, 0, 0], ["Sn", "4b", 0, 0, 0.5], ["N", "8d", 0.254, 0.25, 0.125]], "relaxed_in": "r²SCAN", "starting_structure": "a calculated one from the Open Quantum Materials Database"}, "ground_state": {"method": "r²SCAN", "program": "our DFT code", "energy_above_hull_meV_per_atom": 21, "magnetic_order": "none"}, "notes_on_the_results": {"notes": ["Aligned by the mean electrostatic potential, HSE06's valence-band top lies 0.54 eV below r²SCAN's, and its conduction-band bottom 0.12 eV above r²SCAN's, whose gap is 1.51 eV with the supercell's settings. These values leave out spin–orbit coupling, which hardly changes the ground state's gap. Unless it is said below, a deep level stays put while those edges move, so its depth changes by that edge's shift.", "The level (+1/0) is shallow: no deeper state of its electron was found by a search that began in PBEsol, and a hydrogen-like model with a calculated band mass of 0.18 free-electron masses binds it by roughly 0.027 eV.", "At a charge of +1, it has 1 N at 1.05 Å.", "With the Fermi level at the valence-band top, the formation energy is 4.60 eV at a charge of −1. By these runs that charge is never stable, and in a larger cell the defect may not keep it.", "H₂ is taken as no richer than at 1000 K and 1 bar, and all else is at 0 K. With the Fermi level less than 0.74 eV above the valence-band top its energy is below zero, so it would form until it had pushed the Fermi level back.", "The remaining notes are on the crystal's structure and ground state.", "The crystal lies 21 meV per atom above another structure of this formula, one from the Materials Project in space group Pna2_1."]}, "run_times": {"this_property": ["Our DFT code, HSE06 single point (8 atoms, 147 k-points): 7.6 min on 16 vCPUs (AMD EPYC).", "Our DFT code, r²SCAN single point with band energies (8 atoms, 6×6×6 k-mesh, bands at 4 k-points): 8 s on 4 vCPUs (AMD EPYC).", "Our DFT code, r²SCAN DFPT Γ-point phonons, permittivity and Born charges with their ground state (8 atoms, 200 k-points, further k-points of its own for the field's response): 28 s on 16 vCPUs (AMD EPYC).", "pydefect, finite-size charge corrections, 11 runs: 2 to 3 s each on 4 vCPUs, summing to 25 s.", "Its runs, timed or not, include those on the perfect crystal, and any on an element, but not those behind its hull of competing phases."]}}